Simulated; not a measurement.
{"formula": "C7H4IN", "space_group": "P2_1/c", "property": "effective masses", "method": {"name": "r²SCAN+rVV10 without spin–orbit coupling or phonons, as the bare bands' conductivity masses, averaged over each edge's carriers at 300 K", "program": "The DFT code and BoltzTraP2 26.3.1"}, "notes": ["A carrier's mass is the harmonic mean over directions.", "The distance to the next band is the least at one k-point, among the states within 0.1 eV of the edge.", "A density-of-states mass gives the effective density of states at 300 K, and can lie under the conductivity mass where a band isn't parabolic.", "Spin–orbit coupling on its heavy atoms can change the masses markedly.", "Values are capped at 50 mₑ. A heavier mass is only rough, and the interpolation's noise can make it far too light.", "Coordinates of k are in the reciprocal axes of the conventional cell.", "The remaining notes are on the crystal's structure and ground state.", "In a crystal of molecules, the gap in r²SCAN+rVV10 was typically 35 to 45% narrower than by G₀W₀ in our tests."], "structure": {"cell": {"a": 7.704, "b": 4.121, "c": 22.537, "beta": 107.22}, "sites": [["C", "4e", 0.0033, 0.0662, 0.4216], ["C", "4e", 0.0338, 0.7266, 0.8327], ["C", "4e", 0.0723, 0.1204, 0.6308], ["C", "4e", 0.1883, 0.1447, 0.4378], ["C", "4e", 0.217, 0.6447, 0.8493], ["C", "4e", 0.266, 0.1671, 0.9921], ["C", "4e", 0.2976, 0.0399, 0.4017], ["H", "4e", 0.0265, 0.1259, 0.2081], ["H", "4e", 0.08, 0.655, 0.0508], ["H", "4e", 0.2148, 0.1851, 0.6433], ["H", "4e", 0.4399, 0.1053, 0.4148], ["N", "4e", 0.326, 0.015, 0.0367], ["I", "4e", 0.3751, 0.6852, 0.2942]], "relaxed_in": "r²SCAN+rVV10", "starting_structure": "a measured one from the Crystallography Open Database"}, "values": {"electron_mass_mₑ": 5.9, "electron_masses_by_direction_mₑ": {"along b": 2.4, "at 8° from a": 16, "at 8° from the normal to the ab plane": "over 50"}, "electron_density_of_states_mass_mₑ": 5.3, "effective_density_of_conduction_states_at_300_K_per_cm3": 3.1e+20, "conduction_bottom_at": "Γ", "distance_to_the_next_conduction_band_eV": 0.0, "hole_mass_mₑ": 4.4, "hole_masses_by_direction_mₑ": {"along b": 1.8, "at 10° from a": 9.6, "at 10° from the normal to the ab plane": "over 50"}, "hole_density_of_states_mass_mₑ": 4.5, "effective_density_of_valence_states_at_300_K_per_cm3": 2.4e+20, "valence_top_at": "zone-boundary point k = (0.5, 0, 0)", "distance_to_the_next_valence_band_eV": 0.0}, "ground_state": {"method": "r²SCAN+rVV10", "program": "dft", "energy_above_hull_meV_per_atom": 377, "magnetic_order": "none"}, "notes_on_the_results": {"notes": ["Electrons, whose edge lies at Γ: 2.35 mₑ along b, 16.3 at 8° from a and 52 at 8° from the normal to the ab plane, with a harmonic mean of 5.93. Their density-of-states mass, with all bands and valleys, is 5.34 mₑ. At the edge's own wavevector, the next band lies 0.02 eV higher. Among the states within 0.1 eV of the edge, that vertical distance falls to zero.", "Holes, whose edge lies at the zone-boundary point k = (0.5, 0, 0): 1.79 mₑ along b, 9.58 at 10° from a and 51 at 10° from the normal to the ab plane, with a harmonic mean of 4.39. Their density-of-states mass, with all bands and valleys, is 4.50 mₑ. At the edge's own wavevector, the next band lies 0.02 eV lower. Among the states within 0.1 eV of the edge, that vertical distance falls to zero."], "on_the_method": {"known_error": "We have no test on crystals of molecules or on bands as narrow as its electrons' and holes', whose masses depend strongly on the functional, and whose real carriers often hop as small polarons."}}, "run_times": {"this_property": ["r²SCAN+rVV10 single point with band energies, 4 runs (52 atoms, 18 k-points): from 20 s (bands at 30 k-points) to 2.1 min (bands at 320 k-points) on 16 vCPUs (Intel Xeon), summing to 4.4 min.", "BoltzTraP2, band interpolation and Boltzmann transport (52 atoms, 8 bands, 88 irreducible k-points): 2 s on 4 vCPUs (AMD EPYC).", "Together these used 71 vCPU-minutes."]}}